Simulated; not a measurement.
{"formula": "CoPdSb", "space_group": "P4/nmm", "property": "optical response and colour of a metal", "method": {"name": "r²SCAN", "program": "dft", "known_error": "In our tests on 21 metals, its reflectance near 633 nm missed the measured one by 4 percentage points in the median, but by 19 to 28 in copper, TiN and AuAl₂, and in an earlier test by 38 in VN."}, "notes": ["The spectrum is that of independent particles, without local fields or spin–orbit coupling. The free electrons' damping isn't calculated, but taken as 0.1 eV. The transitions between bands are smeared by 0.1 eV, and their lifetimes, which would smooth peaks and dips, are left out.", "A reflectance is a flat surface's at normal incidence, and the colour is that of its mirror reflection in daylight. They and ε are means over polarisations. The film is free-standing and has that mean ε, and the sunlight is AM1.5G. The sphere is far smaller than the wavelength, and a value for a range is a mean over photon energy. The dip is the lowest clear local minimum from 390 to 750 nm, and its place is only rough.", "The lowest plasmon is taken as the first energy at which ε₁ rises through zero with an ε₂ under 2, or under 5 if that zero is sharp. The strongest peak of energy loss can lie far higher. Over 8 eV ε₁ often grazes zero, so the plasmon can be many eV wide, and another zero could have counted. Its energy hasn't been tested against measurement.", "The remaining notes are on the crystal's structure and ground state.", "r²SCAN puts the magnetic metals Cr, Fe and Co too low in energy beside many of their compounds, so one that has been made can seem unstable, most of all where that element is among its competing phases."], "structure": {"origin_choice": 2, "cell": {"a": 3.894, "c": 6.322}, "sites": [["Co", "2a", 0.75, 0.25, 0], ["Pd", "2c", 0.25, 0.25, 0.3354], ["Sb", "2c", 0.25, 0.25, 0.7537]], "relaxed_in": "r²SCAN", "starting_structure": "a calculated one from the Alexandria database"}, "values": {"unscreened_plasma_energy_of_free_electrons_eV": 3.06, "least_unscreened_plasma_energy_over_polarisations_eV": 2.33, "polarisation_of_plasmon_and_onset": "across c", "lowest_plasmon_eV": 15.63, "interband_onset_eV": null, "reflectance_percent": {"450 nm": 43, "550 nm": 54, "633 nm": 59, "650 nm": 59}, "permittivity_at_633_nm": {"ε1": -4.0, "ε2": 22}, "dip_in_reflectance": {"wavelength_nm": 470, "reflectance_percent": 42}, "interband_ε2": {"0.5 eV": 23, "0.75 eV": 29, "1 eV": 50, "1.25 eV": 43, "1.5 eV": 26, "2 eV": 21, "3 eV": 13, "5 eV": 7.3}, "plasmonic_quality_−ε1/ε2_at_633_nm": 0.18, "colour_CIELAB": {"L*": 78, "a*": 2, "b*": 11, "C*": 11}, "sunlight_absorbed_by_an_opaque_piece_percent": 43, "daylight_through_a_10_nm_film_percent": 28, "width_of_hyperbolic_range_eV": 0.0, "absorption_of_a_small_sphere_in_water_um2_per_um3": {"400 to 700 nm": 17, "700 to 1350 nm": 4.3}, "mean_interband_ε2_from_800_to_2500_nm": 36}, "ground_state": {"method": "r²SCAN", "program": "dft", "energy_above_hull_meV_per_atom": 183, "magnetic_order": "none"}, "notes_on_the_results": {"notes": ["The free electrons' plasma energy is 3.06 eV (3.4 across c and 2.3 along c). The plasmon is given for light polarised across c, where the crystal conducts best. That polarisation's ε₁ first rises through zero at 0.49 eV, but with an ε₂ of 38 that is too damped to count as a plasmon. The lowest zero that is sharp, or has little loss, is the plasmon at 15.63 eV.", "Up to 8 eV, the mean ε₂ of the transitions between bands has a local peak of 58 at 1.1 eV. For light polarised across c, the ε₂ of the transitions between bands is already over 1 at 0.3 eV, the lowest energy that is looked at, so no onset is given. A clear window, in which it stays under 1 just above the plasmon, is looked for only where the plasmon lies under 5 eV.", "At 633 nm, depending on the polarisation, it reflects 61% across c and 54% along c, a contrast of 6 points by the unrounded values.", "The absorption of a small sphere of it in water has no strong, clear peak between 0.5 and 5 eV, but rises to 53 μm² per μm³ by 5 eV. The sphere's plasmon needs ε₁ near −3.5 and a small ε₂.", "From 2.83 eV to 3.95 eV, ε₁ is negative for one polarisation and positive for another, and that is the widest of several such stretches. But to count as hyperbolic it has to be larger in size than ε₂ in both, and no such range is 0.05 eV wide. Within that stretch it comes nearest at 3.24 eV, where ε is −2.5 + 11i across c and 5.6 + 12i along c."]}, "run_times": {"this_property": ["r²SCAN single point with independent-particle optics (6 atoms, 640 k-points, 320-point k-mesh for the optics, 102 bands, k·p interpolation between the k-points): 57 s on 4 vCPUs (AMD EPYC)."]}}